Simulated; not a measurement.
{"step": "CH2NH2* → CH2* + NH2*", "face": "CsCl-type RuSi(110)", "about": "Part of a network of reactions for the thermal atomic layer deposition of RuSi on itself. The slab was cut from the crystal at rev-vdW-DF2's lattice (a = 2.931 Å), and is 6.3 Å thick, with its lowest 50% of atoms held and Ru and Si outermost. In rev-vdW-DF2 it had the lowest surface energy of 8 endings of 5 low-index faces that aren't polar, each in its smallest cell, at chemical potentials midway between those of the film's equilibria with its two neighbouring solids. In rev-vdW-DF2's tests of this slab with Cl, CO and an adatom, a finer k-mesh than the energies' moved an energy of adsorption by up to 0.03 eV (1.5%), a wider cell (where the site was the same) by 0.02 eV (1.1%), and more held layers by 0.04 eV (2.2%), where the percentages are of those energies' mean size. The film is taken to be this form of the crystal, though it may grow in another, or be amorphous.", "method": "Plane-wave PAW DFT in our DFT code. rev-vdW-DF2 made the structures and vibrations, from starts that learned potentials proposed, and r²SCAN+rVV10, optB88-vdW and RPBE are single points on those structures. optB88-vdW is close kin to rev-vdW-DF2, so their agreement shows little, and RPBE has no dispersion, so it binds large fragments too weakly. A star marks what is adsorbed. Each fragment is alone in its cell on a clean face, where a film that grows is crowded and rough. Energies are electronic, with no zero-point energy unless they say so. The slab is Ru32Si32, with its lowest 32 atoms held, in a cell of 0.97 nm² by 22.5 Å, with a dipole correction. Its k-mesh is 2×2 shifted for structures and 3×3 for energies, which are extrapolated from a Gaussian smearing of 0.2 eV. Each energy had a search for lower electronic states. rev-vdW-DF2's also tested for a magnet, and the other methods have spin only where it found one. Wavenumbers are with the slab held still, so by the reduced mass the stretch of a bond to one of its atoms is too low, by up to about half where that atom is much the lighter. Reactants and products are each at their lowest found, and apart, from runs that aren't among those timed here. Atoms count as bonded within 1.22 times the sum of their covalent radii plus 0.1 Å, and hollows of different stacking aren't told apart.", "search": "The learned potential PET-MAD began 18 scans and 40 guesses with the bonds half made, and refined the lowest, which it also tried at 24 other places. Another learned potential climbed from 32 copies of the lowest tops. DFT tried 2 of the lowest paths, and a lower one may exist. Moves between sites and conformers are taken to be faster than the step. One calculator jumped between all these structures, which is the likely cause of any warning on its trajectory's energy.", "known_errors": ["Against 15 barriers of small molecules on Ru, Rh, Ir and NiAl, derived from measurements (three are those of functionals that match molecular beams, one of them RPBE), the mean absolute error was 0.41 eV (46% of the mean size) in rev-vdW-DF2, 0.50 (55%) in r²SCAN+rVV10, 0.35 (39%) in optB88-vdW and 0.16 (18%) in RPBE. On average rev-vdW-DF2 put the 7 from the gas 0.56 eV (77%) too low, the 5 splittings on the surface 0.29 eV (31%) too low and the 3 recombinations 0.28 eV (22%) too high. In rev-vdW-DF2, 29 differences between them of over 0.2 eV (0.87 on average) were 58% off, and 86% had the right sign. So rev-vdW-DF2 missed our pass mark (0.2 eV and 25%, with differences under 50% off and 85% right in sign). RPBE met it. Trends between faces are barely tested. No measured case had a halogen, a precursor or a large ligand, or was on Mo or a silicide.", "A random 162 steps were searched again on PET-MAD alone, about three times as hard and from another seed. In rev-vdW-DF2 its top was over 0.1 eV lower (about 14% of a typical barrier) in 24, and that much higher in 11. Only 10 of the lower ones were converged saddles that lead to the products, and those were at most 0.5 eV lower.", "As a test of the program alone, VASP made r²SCAN+rVV10 single points on the same structures for 1099 steps of smaller fragments without spin. Its barriers differed from our DFT code's by a mean 0.004 eV (0.6% of their mean size), and by at most 0.03."], "outcome": "The top is a saddle that was converged on DFT's forces, with a negative curvature along its mode. DFT relaxations from its two sides gave the structures before and after it. Those could stop at 0.05 eV/Å, so either may be a shelf and no true minimum.", "top_above_the_reactants_eV": {"rev-vdW-DF2": 1.31, "r²SCAN+rVV10": 1.38, "optB88-vdW": 1.13, "RPBE": 1.19, "range": "0.25 eV, 20% of their mean size (0.25 eV without RPBE)"}, "reaction_energy_eV": {"rev-vdW-DF2": 0.33, "r²SCAN+rVV10": 0.23, "optB88-vdW": 0.3, "RPBE": 0.5, "range": "0.27 eV, 79% of their mean size (0.10 eV without RPBE)", "signs": "agree"}, "rates": {"about": "By transition-state theory, at kT/h over the highest in free energy of the top and the two sides, with no tunnelling, diffusion or count of equivalent paths. Where two fragments meet, a constant is per site, and is to be multiplied by both coverages. The adsorbate's atoms vibrate harmonically on a rigid slab, with imaginary modes and those under 50 cm⁻¹ raised to that, which understates the entropy of what is loosely bound.", "°C": [200, 300, 400], "forward": {"rev-vdW-DF2_zero_point_change_to_the_top_eV": -0.16, "rev-vdW-DF2_prefactor_over_the_top_at_300_°C_per_s": "2.6e+13", "log10_rate_constant_per_s": {"rev-vdW-DF2": [1.1, 3.3, 4.9], "r²SCAN+rVV10": [0.3, 2.7, 4.4], "optB88-vdW": [3.0, 4.9, 6.3], "RPBE": [2.3, 4.3, 5.8], "range": [2.7, 2.2, 1.9], "range_without_RPBE": [2.7, 2.2, 1.9]}}, "backward": {"rev-vdW-DF2_zero_point_change_to_the_top_eV": -0.02, "rev-vdW-DF2_prefactor_over_the_top_at_300_°C_per_s": "5.1e+13", "log10_rate_constant_per_s": {"rev-vdW-DF2": [3.4, 5.3, 6.6], "r²SCAN+rVV10": [1.6, 3.8, 5.3], "optB88-vdW": [5.0, 6.6, 7.7], "RPBE": [6.4, 7.8, 8.7], "range": [4.8, 4.0, 3.4], "range_without_RPBE": [3.4, 2.8, 2.4]}}}, "in_rev-vdW-DF2": {"apart": {"CH2NH2*": "C to 1 Ru; N to 1 Ru", "CH2*": "C to 2 Ru and 1 Si; H to 1 Ru", "NH2*": "N to 1 Ru and 1 Si"}, "along_the_path": {"before": {"eV_against_the_top_on_the_structures_mesh": -1.06, "parting_C1–N4_Å": 1.52, "bonded": "C to 1 Ru; N to 1 Si"}, "top": {"eV_against_the_top_on_the_structures_mesh": 0.0, "parting_C1–N4_Å": 2.56, "bonded": "C to 1 Ru; N to 1 Si"}, "after": {"eV_against_the_top_on_the_structures_mesh": -0.04, "parting_C1–N4_Å": 3.04, "bonded": "C to 1 Ru; N to 1 Si"}}, "at_the_top": {"bonds_to_the_slab_Å": {"C1–Ru(s)": [1.94], "N4–Si(s)": [1.77]}, "own_bonds_Å": {"C1–H2": 1.1, "C1–H3": 1.1, "N4–H5": 1.02, "N4–H6": 1.02}, "bader_charge_e": -0.8, "bader_charges_e": {"C1": -0.21, "H2": 0.04, "H3": 0.04, "N4": -1.41, "H5": 0.37, "H6": 0.37}, "work_function_eV": {"clean": 5.14, "with_it": 4.44}, "d_band_centre_of_the_bonded_atoms_when_clean_eV": -1.33, "largest_move_of_a_slab_atom_Å": 0.62, "wavenumbers_cm-1": "89i 130 136 153 255 448 465 573 595 716 752 907 1357 1503 2973 3059 3393 3495", "structure_Å": "C1 0.00 0.00 1.96; H2 0.08 0.91 2.57; H3 -0.07 -0.90 2.58; N4 -2.52 -0.04 2.40; H5 -3.10 0.67 2.86; H6 -2.59 -0.93 2.89; Ru(s) 0.13 -0.05 0.02; Si(s) -2.44 -0.04 0.62"}}, "run_times": ["a search for a fragment's poses with the learned potential PET-MAD (70 atoms): 102 s on 16 vCPUs (AMD EPYC).", "a search for a step's saddles with the learned potential PET-MAD (70 atoms): 890 s on 16 vCPUs (AMD EPYC).", "rev-vdW-DF2 search for a saddle and its ends in our DFT code, with the learned potential PET-MAD choosing the steps, 2 runs (70 atoms): 191 to 670 s each on 16 vCPUs (AMD EPYC, Intel Xeon).", "rev-vdW-DF2 relaxation of a slab in our DFT code (64 atoms): 22 s on 16 vCPUs (AMD EPYC).", "rev-vdW-DF2 single point on a slab in our DFT code, with a search for lower electronic states, 3 runs (64 to 70 atoms): 13 to 569 s each on 16 vCPUs (AMD EPYC, Intel Xeon).", "r²SCAN+rVV10 single point on a slab in our DFT code, with a search for lower electronic states, 2 runs (64 to 70 atoms): 57 to 106 s each on 16 vCPUs (AMD EPYC).", "optB88-vdW single point on a slab in our DFT code, with a search for lower electronic states, 2 runs (64 to 70 atoms): 25 to 32 s each on 16 vCPUs (AMD EPYC).", "RPBE single point on a slab in our DFT code, with a search for lower electronic states, 2 runs (64 to 70 atoms): 15 to 20 s each on 16 vCPUs (AMD EPYC).", "searches for saddles and their ends with a learned potential, and not DFT (70 atoms): 6 s on one shared H100.", "rev-vdW-DF2 force constants of an adsorbate by finite differences in our DFT code (70 atoms): 1,295 s on 16 vCPUs (Intel Xeon)."]}